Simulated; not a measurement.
{"material": "amorphous Zn₄₄In₃₀Ga₂₆ oxide", "nominal_atomic_percent": {"Ga": 11.4, "In": 13.16, "O": 56.14, "Zn": 19.3}, "how_its_cells_were_made": "The learned potential PET-MAD-S 1.6 cooled 6 melts of about 98 atoms (starting temperature 3100 to 3600 K) at 68 to 79 K/ps, with its pressure corrected to DFT's, to 45% of their starting temperature, and then to 300 K in a few ps. VASP, in r²SCAN+rVV10 without spin, then relaxed each glass's atoms and volume at 0 K. Springs kept the hot anions from pairing. So fast a quench leaves more disorder than a real glass has, and the composition may really crystallise or unmix.", "cell": "Number 5 of 6. One cell's values scatter about the glass's.", "atoms_in_the_cell": {"Ga": 12, "In": 12, "O": 55, "Zn": 19}, "structure": {"method": "A learned potential's quench, last relaxed in r²SCAN+rVV10 by our DFT code.", "cubic_cell_side_angstrom": 10.632, "positions_angstrom": {"Ga": [[7.33, 1.07, 9.67], [5.64, 5.96, 8.76], [9.63, 8.31, 0.78], [6.95, 8.74, 9.22], [1.59, 8.18, 10.06], [8.43, 10.44, 2.93], [10.46, 10.08, 5.28], [8.95, 2.27, 4.84], [8.11, 3.41, 0.93], [4.5, 7.01, 0.92], [5.25, 10.01, 2.56], [8.55, 4.87, 3.77]], "In": [[4.6, 7.36, 4.58], [10.54, 7.33, 4.04], [4.81, 1.27, 7.62], [3.11, 2.47, 2.19], [0.25, 4.55, 6.57], [5.04, 3.4, 10.22], [2.44, 5.12, 4.24], [7.21, 3.58, 7.0], [1.83, 2.6, 9.8], [3.93, 10.31, 10.57], [9.65, 1.64, 7.6], [5.99, 2.31, 4.26]], "O": [[6.4, 2.47, 8.82], [5.41, 7.75, 8.84], [3.76, 1.6, 9.39], [4.21, 4.74, 8.52], [3.37, 8.36, 6.08], [7.95, 8.43, 7.65], [8.73, 9.75, 4.71], [1.71, 6.83, 3.09], [2.09, 3.67, 5.93], [10.06, 3.77, 4.69], [2.85, 6.74, 0.12], [5.6, 0.32, 4.3], [0.22, 6.79, 0.32], [6.82, 5.56, 7.45], [2.87, 9.4, 9.0], [8.47, 1.76, 0.27], [7.0, 9.42, 2.47], [3.19, 3.63, 0.43], [7.38, 3.78, 4.77], [6.51, 7.96, 5.03], [5.27, 2.82, 6.31], [1.02, 4.37, 8.92], [8.87, 6.35, 4.93], [2.03, 9.43, 1.0], [6.29, 3.35, 1.28], [0.82, 1.79, 0.85], [10.57, 9.19, 9.94], [4.03, 5.62, 5.42], [0.97, 6.25, 5.61], [4.41, 3.42, 3.49], [9.26, 7.56, 2.44], [0.4, 9.35, 6.88], [1.44, 7.11, 8.48], [0.75, 1.24, 8.67], [8.76, 0.23, 8.81], [6.1, 10.35, 9.7], [4.43, 6.33, 2.64], [4.86, 8.78, 1.02], [0.81, 9.29, 3.96], [9.3, 3.71, 7.58], [8.44, 4.8, 10.35], [9.74, 10.14, 1.64], [9.26, 3.96, 2.26], [1.59, 1.53, 3.36], [4.36, 0.8, 1.66], [10.52, 1.26, 5.63], [1.71, 4.22, 2.53], [3.95, 9.13, 3.6], [5.66, 5.77, 0.01], [7.22, 5.78, 2.65], [8.15, 1.56, 3.36], [2.95, 0.78, 6.43], [7.99, 7.94, 10.54], [7.93, 1.64, 6.31], [5.45, 10.11, 6.9]], "Zn": [[7.63, 6.98, 6.35], [2.37, 8.59, 2.7], [1.81, 1.87, 5.27], [7.56, 6.21, 0.73], [9.64, 9.04, 8.26], [1.56, 5.82, 1.41], [5.55, 4.74, 2.55], [4.26, 8.73, 7.71], [3.92, 4.16, 6.62], [0.22, 2.95, 2.55], [3.96, 10.19, 5.29], [1.81, 10.51, 7.78], [0.96, 0.1, 2.12], [10.19, 5.27, 9.86], [7.5, 7.66, 3.32], [1.68, 7.7, 6.7], [10.12, 0.57, 10.49], [2.54, 5.64, 9.09], [6.95, 9.89, 5.65]]}}, "density": {"method": "The volume that VASP's r²SCAN+rVV10 gave after the learned potential's quench.", "known_error": "It was 4% from the measured density (root mean square) in 45 oxide glasses and dense films.", "g_per_cm3": 5.99}, "thermal_conductivity": {"method": "Calculated by the harmonic theory of Allen and Feldman, in r²SCAN+rVV10 without spin, by our plane-wave PAW DFT code. That relaxed the cell's atoms again at its volume, to 0.003 eV/Å, and found its force constants by perturbation theory, at 500 eV and Γ. They were interpolated to 4×4×4 wavevectors, with the long-ranged forces of the Born charges. A mode's diffusivity sums its couplings to the others by the heat flux, and we gave that sum's delta function a Gaussian's standard deviation of 0.99 meV, which is four spacings of the lower half of the modes. The modes have Bose–Einstein statistics, and the structure is frozen at every temperature. Anharmonicity, the long free paths of sound waves, any electrons' heat and a film's interfaces are left out.", "known_error": "It usually reads low, and it failed its check on films. For about 55 bulk oxide glasses at room temperature, it gave a median 0.8 of the measured value, and 0.65 to 1.1 for eight in ten. About a quarter of those were measured as diffusivities, which we multiplied by our own heat capacities. For 19 oxide and nitride films the median was 0.8 too, but that range was 0.5 to 1.6, and it predicted the changes between one laboratory's films no better than assuming none. In–Zn and In–Ga–Zn oxides read 0.45 to 0.75, and no oxide of Hf or Zr could be checked. Other temperatures are nearly unchecked, and the cold values can be much lower still, as Si₃N₄'s was at 100 K.", "at_300_k_w_per_m_k": 0.759, "along_x_y_and_z_at_300_k_w_per_m_k": [0.745, 0.783, 0.749], "by_temperature_w_per_m_k": {"100 K": 0.438, "150 K": 0.569, "200 K": 0.658, "250 K": 0.718, "300 K": 0.759, "400 K": 0.808, "500 K": 0.835, "600 K": 0.851}}, "dielectric_response": {"method": "Perturbation theory in r²SCAN+rVV10 by our DFT code, on a shifted 2×2×2 mesh, with the ions' part from the harmonic modes at Γ. One soft mode can dominate that part in a cell.", "known_error": "These weren't themselves checked against measurements. In 356 oxide cells both constants were a median 2% above those of a method in VASP, whose static constant erred by about 25% against measured oxides. That one was 1.6 to 1.8 times too high for five of nine films with much La or Zr, and only 0.4 to 0.6 of the four highest measured constants, those of Nb₂O₅, SrTa₂O₆, LaLuO₃ and a bismuth borate.", "electronic_dielectric_constant": 4.22, "static_dielectric_constant": 14.3, "mean_born_charges_e": {"Ga": 2.91, "In": 3.17, "O": -2.07, "Zn": 2.15}}, "run_times": ["r²SCAN+rVV10 relaxation, perturbation theory with a field and Allen–Feldman sums in our DFT code (98 atoms): 539 s on 16 vCPUs (AMD EPYC)."]}